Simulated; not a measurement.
{"formula": "HfV4In", "space_group": "F-43m", "property": "optical response and colour of a metal", "method": {"name": "r²SCAN", "program": "dft", "known_error": "In our tests on 21 metals, its reflectance near 633 nm missed the measured one by 4 percentage points in the median, but by 19 to 28 in copper, TiN and AuAl₂, and in an earlier test by 38 in VN."}, "notes": ["The spectrum is that of independent particles, without local fields or spin–orbit coupling. The free electrons' damping isn't calculated, but taken as 0.1 eV. The transitions between bands are smeared by 0.1 eV, and their lifetimes, which would smooth peaks and dips, are left out.", "A reflectance is a flat surface's at normal incidence, and the colour is that of its mirror reflection in daylight. They and ε are means over polarisations. The film is free-standing and has that mean ε, and the sunlight is AM1.5G. The sphere is far smaller than the wavelength, and a value for a range is a mean over photon energy.", "These are the figures of the magnetic order that is given, and can change much with that order. The plasma energy and colour can be far off if the moments are false. Its magnetic order, with its orbitals, has less symmetry than the structure, and so adds to any difference between polarisations. Domains, or warmth, would average that part out.", "The lowest plasmon is taken as the first energy at which ε₁ rises through zero with an ε₂ under 2, or under 5 if that zero is sharp. The strongest peak of energy loss can lie far higher. Over 8 eV ε₁ often grazes zero, so the plasmon can be many eV wide, and another zero could have counted. Its energy hasn't been tested against measurement.", "The remaining notes are on the crystal's structure and ground state.", "r²SCAN can give a metal moments that are too large, or that the real one lacks, and can choose the wrong order."], "caution": "The crystal's structure or ground state is in some doubt; see the notes after the results.", "values": {"unscreened_plasma_energy_of_free_electrons_eV": 3.24, "lowest_plasmon_eV": 17.76, "interband_onset_eV": null, "reflectance_percent": {"450 nm": 54, "550 nm": 56, "633 nm": 59, "650 nm": 59}, "permittivity_at_633_nm": {"ε1": -2.5, "ε2": 26}, "interband_ε2": {"0.5 eV": 70, "0.75 eV": 56, "1 eV": 46, "1.25 eV": 34, "1.5 eV": 32, "2 eV": 25, "3 eV": 16, "5 eV": 11}, "plasmonic_quality_−ε1/ε2_at_633_nm": 0.1, "colour_CIELAB": {"L*": 80, "a*": 3, "b*": 2, "C*": 4}, "sunlight_absorbed_by_an_opaque_piece_percent": 40, "daylight_through_a_10_nm_film_percent": 21, "width_of_hyperbolic_range_eV": null, "absorption_of_a_small_sphere_in_water_um2_per_um3": {"400 to 700 nm": 13, "700 to 1350 nm": 4.1}, "mean_interband_ε2_from_800_to_2500_nm": 46}, "structure": {"cell": {"a": 7.333}, "sites": [["Hf", "4a", 0, 0, 0], ["V", "16e", 0.6288, 0.6288, 0.6288], ["In", "4c", 0.25, 0.25, 0.25]], "relaxed_in": "r²SCAN", "starting_structure": "a calculated one from the Alexandria database"}, "ground_state": {"method": "r²SCAN", "program": "dft", "energy_above_hull_meV_per_atom": 87, "magnetic_order": "antiferromagnetic"}, "notes_on_the_results": {"notes": ["The mean ε₁ first rises through zero at 0.86 eV, but with an ε₂ of 48 that is too damped to count as a plasmon. The lowest zero that is sharp, or has little loss, is the plasmon at 17.76 eV.", "The mean ε₂ of the transitions between bands is already over 1 at 0.3 eV, the lowest energy that is looked at, so no onset is given. A clear window, in which it stays under 1 just above the plasmon, is looked for only where the plasmon lies under 5 eV.", "At 633 nm, depending on the polarisation, the reflectance runs from 57 to 63%, a contrast of 6 points.", "The absorption of a small sphere of it in water has no strong, clear peak between 0.5 and 5 eV, but rises to 49 μm² per μm³ by 5 eV. The sphere's plasmon needs ε₁ near −3.5 and a small ε₂.", "From 0.60 eV to 1.37 eV, ε₁ is negative for one polarisation and positive for another, and that is the widest of several such stretches. But to count as hyperbolic it has to be larger in size than ε₂ in both, and no such range is 0.05 eV wide. Within that stretch it comes nearest at 1.16 eV, where ε is −9.7 + 36i at 45° from c and 13 + 41i along a.", "The order of its spins splits polarisations that the structure makes alike, so its contrast between polarisations and any hyperbolic range may owe something to that order, and aren't given as values.", "The remaining notes are on the crystal's structure and ground state.", "In its magnetic order, a distortion strains the crystal by up to 0.3%, which is averaged out in the structure that is given."]}, "run_times": {"this_property": ["r²SCAN single point with independent-particle optics (6 atoms, 10×10×10 k-mesh, 102 bands, k·p interpolation between the k-points, spin-polarised): 96 s on 16 vCPUs (Intel Xeon)."]}}